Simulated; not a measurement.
{"formula": "In2O3", "space_group": "Ia-3", "property": "a dopant's or impurity's charge states, levels and formation energy", "of": {"defect": "interstitial Al"}, "series": ["Guests between the atoms in In2O3 (Ia-3)", "Al between the atoms in different crystals"], "results": {"r²SCAN": {"method": {"name": "r²SCAN supercell at one k-point, searched from several starting structures in PBEsol, corrected for its size, and set against HSE06's band edges, with the energies of the states that are stable or nearly so from a larger supercell of 160 atoms", "program": "VASP 6.6.1 for the supercells and the alignment of the band edges, and our DFT code for the host's permittivities, gap in HSE06 and competing phases, with our own scripts for the search, the relaxations and the size correction", "known_error": "As it's run here, against 10 measured levels of interstitials (all in Si or Ge), this method was 0.08 eV off on average, or 7% of the gap (18% at worst), where guessing mid-gap is 27% off. Any that it didn't find in the gap (2) count as at its edge. That passed our mark. The tests of the method as it's run here weren't blind: the calculation, and our rules for which values count, were refined after results on those cases had been seen, though nothing was fitted to them. Formation energies were checked only for 8 interstitial 3d metals in Si, and were 0.43 eV (16%) from measured ones on average, and mostly too low.", "formation_energies": "They are VASP's, all lowered by 0.15 eV, which is our DFT code's difference from it on single points at a charge of +3, each with its own elements. That is because VASP's PAW files here are lighter."}, "values": {"host_band_gap_in_HSE06_eV": 2.6, "stable_charges": [3, 2, 1, 0], "further_charges_may_be_stable": true, "transition_levels": [{"charges": "+3/+2", "rests_on": "a hydrogen-like model with r²SCAN's band mass", "above_valence_band_eV": 2.38, "below_conduction_band_eV": 0.23, "kind": "shallow donor"}, {"charges": "+2/+1", "rests_on": "a hydrogen-like model with r²SCAN's band mass", "above_valence_band_eV": 2.5, "below_conduction_band_eV": 0.1, "kind": "shallow donor"}, {"charges": "+1/0", "rests_on": "a hydrogen-like model with r²SCAN's band mass", "above_valence_band_eV": 2.58, "below_conduction_band_eV": 0.03, "kind": "shallow donor"}], "formation_energy_with_fermi_level_at_valence_band_top_eV": {"+3": -4.94, "+2": -2.56, "+1": -0.06, "0": 2.52}, "formation_energy_with_fermi_level_in_mid_gap_eV": -1.03, "growth_for_these_energies": {"favours_the_defect": "most", "chemical_potentials_from_elements_at_0_K_eV": {"Al": -3.66}, "in_equilibrium_with": ["solid InO from Alexandria", "solid Al₂O₃ from the Materials Project"]}}, "bader_charges": {"method": "Bader's partition of r²SCAN's density in our DFT code, on VASP's structures and spins, in units of e. They are usually much smaller than formal charges.", "by_the_cell's_charge": {"+3": {"guest": 2.55, "nearest_neighbours": [{"element": "O", "count": 4, "mean_charge": -1.48, "in_the_perfect_crystal": -1.3}]}}}, "second_code": {"method": "Our DFT code repeated the stable states in r²SCAN as single points on VASP's structures and spins, with its own PAW files and its own energies of the elements. It then searched each for a lower electronic state, with the spin free and the atoms held. The structures, the band edges, any change in a larger supercell and any hydrogen-like estimate are taken from the first calculation, so those aren't checked.", "formation_energy_from_the_elements_in_mid_gap": {"VASP_eV": -4.54, "dft_eV": -4.69, "difference_as_percent": -3.2}, "search_by_charge": {"+3": "It found no state more than 0.05 eV lower."}}}, "HSE06": {"method": {"name": "HSE06 supercell at one k-point, with the atoms relaxed from where r²SCAN left them after a search in PBEsol, and corrected for its size, with r²SCAN's changes of energy in a larger supercell of 160 atoms", "program": "Our DFT code, after the semilocal runs in VASP 6.6.1, with our own scripts for the search, the relaxations and the size correction", "known_error": "As it's run here, against 9 measured levels of interstitials (all in Si or Ge), this method was 0.13 eV off on average, or 12% of the gap (28% at worst), where guessing mid-gap is 26% off. Any that it didn't find in the gap (2) count as at its edge. That missed our pass mark, since it lacked over a fifth of the levels. It gave no value for 1 more. The tests of the method as it's run here weren't blind: the calculation, and our rules for which values count, were refined after results on those cases had been seen, though nothing was fitted to them."}, "values": {"host_band_gap_eV": 2.61, "stable_charges": [3, 2, 1, 0], "further_charges_may_be_stable": true, "transition_levels": [{"charges": "+3/+2", "rests_on": "a hydrogen-like model with r²SCAN's band mass", "above_valence_band_eV": 2.38, "below_conduction_band_eV": 0.23, "kind": "shallow donor"}, {"charges": "+2/+1", "rests_on": "a hydrogen-like model with r²SCAN's band mass", "above_valence_band_eV": 2.51, "below_conduction_band_eV": 0.1, "kind": "shallow donor"}, {"charges": "+1/0", "rests_on": "a hydrogen-like model with r²SCAN's band mass", "above_valence_band_eV": 2.58, "below_conduction_band_eV": 0.03, "kind": "shallow donor"}]}}, "DD-RSH-CAM": {"method": {"name": "DD-RSH-CAM supercell at one k-point, with the atoms relaxed from where r²SCAN left them after a search in PBEsol, and corrected for its size, with r²SCAN's changes of energy in a larger supercell of 160 atoms", "program": "Our DFT code, after the semilocal runs in VASP 6.6.1, with our own scripts for the search, the relaxations and the size correction", "known_error": "As it's run here, against 9 measured levels of interstitials (all in Si or Ge), this method was 0.23 eV off on average, or 20% of the gap (54% at worst), and mostly too high, where guessing mid-gap is 26% off. Any that it didn't find in the gap (2) count as at its edge. That missed our pass mark, since it lacked over a fifth of the levels. It gave no value for 1 more. The tests of the method as it's run here weren't blind: the calculation, and our rules for which values count, were refined after results on those cases had been seen, though nothing was fitted to them."}, "values": {"host_band_gap_eV": 3.68, "stable_charges": [3, 2, 1, 0], "further_charges_may_be_stable": true, "transition_levels": [{"charges": "+3/+2", "rests_on": "a hydrogen-like model with r²SCAN's band mass", "above_valence_band_eV": 3.45, "below_conduction_band_eV": 0.23, "kind": "shallow donor"}, {"charges": "+2/+1", "rests_on": "a hydrogen-like model with r²SCAN's band mass", "above_valence_band_eV": 3.58, "below_conduction_band_eV": 0.1, "kind": "shallow donor"}, {"charges": "+1/0", "rests_on": "a hydrogen-like model with r²SCAN's band mass", "above_valence_band_eV": 3.65, "below_conduction_band_eV": 0.03, "kind": "shallow donor"}]}}}, "agreement": "The functionals r²SCAN, HSE06 and DD-RSH-CAM agree that this defect can turn positive (a donor level), and that it is stable at a charge of +3, +2, +1 and 0. A level counts here however deep it is, and needn't dope the crystal. Further charges may be stable in each. Of the levels that can be compared, (+3/+2) differs most: r²SCAN, HSE06 and DD-RSH-CAM make it shallow by the same hydrogen-like model, and differ by 3% of the gap. These results aren't independent: the hybrids start from r²SCAN's structures and spins, or from each other's, and try no other charge, and r²SCAN takes HSE06's band edges.", "formation_energy_from_the_elements_in_mid_gap": {"about": "The guest comes from its element at 0 K, and any atom that it replaces returns to its own, so no compound limits their chemical potentials. The Fermi level is in the middle of HSE06's gap, and each method has its own lowest charge there. The elements have r²SCAN's structures and magnetic orders in each method, but for weak moments and moves worth under 0.05 eV, and any change that r²SCAN found in a larger supercell is added in each. Unless it's noted otherwise, the r²SCAN and rev-vdW-DF2 values are VASP's, shifted by our DFT code's difference from it on single points in r²SCAN. The HSE06 value comes from the same code and supercells as its levels, with no dispersion forces. The rev-vdW-DF2 value comes from single points in VASP on r²SCAN's structures and spins, at each charge within 0.5 eV of the lowest in r²SCAN. HSE06's and rev-vdW-DF2's formation energies haven't been checked against measurements.", "r²SCAN": {"program": "VASP, shifted towards our DFT code", "charge": 3, "energy_eV": -4.69}, "HSE06": {"program": "our DFT code", "charge": 3, "energy_eV": -4.76, "by_charge_with_fermi_level_at_valence_band_top_eV": {"+3": -8.67}}, "rev-vdW-DF2": {"program": "VASP, shifted towards our DFT code", "charge": 3, "energy_eV": -4.31}, "agreement": {"on_the_sign": "they agree", "spread_eV": 0.45, "spread_as_percent_of_the_mean_size": 10}}, "explaining_quantities": {"about": "These are for the first supercell, and the charges that came out stable, except those whose energy is only an estimate. Each functional relaxes from the last one's structure, and stops once it's predicted to gain under 8 meV more (16 in r²SCAN, after its first step), so distances may be a few hundredths of an Å off its own minimum, or still the last one's. One k-point can split bonds that should be equal, by as much as 6% for a soft centre in a narrow gap, and so a splitting of that size doesn't show a real distortion. A guest's move off its site may be false too. Orbitals are Kohn–Sham ones at the supercell's one k-point, which misses the band edges, and count from that functional's own valence-band top with no correction for the cell's charge, so they aren't transition levels. The nearest atoms needn't all be bonded.", "host_band_edges_on_r²SCAN's_structure_with_the_mean_potentials_aligned": {"r²SCAN": {"valence_band_top_eV": 0.0, "conduction_band_bottom_eV": 1.66}, "HSE06": {"valence_band_top_eV": -0.75, "conduction_band_bottom_eV": 1.85}}, "host_static_permittivity_in_r²SCAN_principal_values": [10.5, 10.5, 10.5], "r²SCAN": {"moments_and_shares": "within VASP's atomic spheres", "by_charge": {"+3": {"nearest_atoms_Å": {"O": [1.74, 1.74, 1.79, 1.79]}, "largest_move_of_a_host_atom_Å": 0.49, "the_cell's_moment_μB": 0, "highest_filled_orbital": {"eV": -0.12, "percent_on_the_guest": 0}, "lowest_empty_orbital": {"eV": 2.38, "percent_on_the_guest": 0}}}}, "HSE06": {"moments_and_shares": "Hirshfeld's and Voronoi's, in our DFT code", "by_charge": {"+3": {"nearest_atoms_Å": {"O": [1.73, 1.73, 1.77, 1.77]}, "largest_move_of_a_host_atom_Å": 0.53, "the_cell's_moment_μB": 0, "highest_filled_orbital": {"eV": -0.11, "percent_on_the_guest": 0}, "lowest_empty_orbital": {"eV": 3.35, "percent_on_the_guest": 0}}}}, "DD-RSH-CAM": {"moments_and_shares": "Hirshfeld's and Voronoi's, in our DFT code", "by_charge": {"+3": {"nearest_atoms_Å": {"O": [1.71, 1.71, 1.75, 1.75]}, "largest_move_of_a_host_atom_Å": 0.56, "the_cell's_moment_μB": 0, "highest_filled_orbital": {"eV": -0.11, "percent_on_the_guest": 0}, "lowest_empty_orbital": {"eV": 4.46, "percent_on_the_guest": 0}}}}}, "structure": {"host": {"relaxed_in": "r²SCAN", "relaxed_by": "our DFT code", "cell": {"a": 10.157}, "sites": [["In", "8a", 0, 0, 0], ["In", "24d", 0.2839, 0, 0.25], ["O", "48e", 0.0954, 0.1401, 0.6322]], "starting_structure": "a measured one from the Crystallography Open Database"}, "defect_in_r²SCAN": {"supercell_vectors_Å": [[0.0, 0.0, -10.157], [0.0, 10.157, 0.0], [10.157, 0.0, 0.0]], "the_16_nearest_atoms_from_the_guest_by_charge_Å": {"+3": [["O", 1.05, 0.92, 1.04], ["O", 1.05, -0.92, -1.04], ["O", -0.95, -1.13, 1.01], ["O", -0.95, 1.13, -1.01], ["O", -1.7, 1.38, 1.54], ["In", -2.68, 0.0, -0.01], ["O", -1.71, -1.38, -1.55], ["In", -0.4, 0.11, 2.78], ["In", -0.4, -0.11, -2.78], ["In", -0.38, 2.76, 0.36], ["In", -0.38, -2.76, -0.37], ["In", 2.83, 0.0, 0.0], ["O", 1.08, -1.3, 3.51], ["O", 1.08, 1.3, -3.52], ["O", 0.64, -3.68, 1.21], ["O", 0.64, 3.68, -1.22]]}}}, "notes": {"on all the methods": ["Charges from +3 to +1 were calculated, in a supercell of 80 atoms whose images lie 10.2 Å apart. There, at one mean-value k-point, away from Γ, VASP relaxed 22 defect structures with PBEsol, and then, with r²SCAN, the best at each charge that the defect held. A relaxation stops, often at its first step in the second functional, once it is predicted to gain under 4 meV more in the first or 8 meV in the second (16 after its first step), and that gain is counted. One that runs out of steps may have up to 50 meV left. The size correction (after Kumagai and Oba) uses a static permittivity of 10.5. Of the structures in PBEsol, 12 began from random places, at a charge of +3. Where PBEsol left other forms near the best there, the lowest few were relaxed in r²SCAN too. That stage found no clearly lower state that is counted.", "No run was made at a charge of 0, so a deeper state there isn't ruled out. No run was made at a negative charge, since the search stops where PBEsol shows no level of the defect's own for more electrons, so such a state isn't ruled out.", "Only its likeliest places and some random ones were calculated, so a lower one may have been missed.", "A guest that takes a host atom's site, and leaves that atom between the others, can count as this defect too, but the search often misses such forms. The values aren't compared with those of the two as separate defects, which may cost less.", "Only the nearest neighbours are listed, so longer bonds may be left out.", "Every value leaves out spin–orbit coupling, which in r²SCAN hardly changes the host's gap.", "The host was relaxed with its symmetry kept. On a coarser k-mesh that both codes took, VASP's gap with the supercell's PAW files differs from our DFT code's in HSE06 by +0.003 eV (+0.1%), and in DD-RSH-CAM by −0.003 eV (−0.1%).", "DD-RSH-CAM's share of exact exchange comes from the electronic permittivity in r²SCAN, and wasn't made self-consistent. Fitted to the screening in the random-phase approximation on r²SCAN's bands, its inverse range is 1.40 Å⁻¹.", "The search can still miss a lower structure. In 91 settled defects of a random sample, twelve further random starting structures at each charge that they held lowered the least energy at some Fermi level by over 0.1 eV in 11, in r²SCAN's first supercell. The median of those falls was 0.4 eV (17% of the gap), and the largest 1.9 eV. Counting unstable charges too, 27 of 424 states fell by over 0.1 eV. This record's values include no such further random structures.", "To scale any error here, 0.1 eV is 3.8% of this crystal's gap in HSE06. The tests and other runs of ours that the methods' notes cite mostly used earlier builds of the programs."], "on r²SCAN": ["Aligned by the mean electrostatic potential, HSE06's valence-band top lies 0.75 eV below r²SCAN's, and its conduction-band bottom 0.19 eV above r²SCAN's, whose gap is 1.66 eV with the supercell's settings. Unless it is said below, a deep level stays put while those edges move, so its depth changes by that edge's shift.", "With r²SCAN, VASP also relaxed the states that are stable or nearly so in a larger supercell, of 160 atoms whose images lie 14.4 Å apart, and corrected them likewise. That changed their energies by −0.02 eV at +3. The results include those changes, while the structures are the first cell's. Any other charge takes the change of the nearest one that was repeated. Counting from the valence-band top, the first cell alone gave (+3/+2) shallow, about 0.23 eV from the conduction-band bottom by a hydrogen-like model; (+2/+1) shallow, about 0.1 eV from the conduction-band bottom by a hydrogen-like model; (+1/0) shallow, about 0.026 eV from the conduction-band bottom by a hydrogen-like model.", "The level (+3/+2) is shallow: no deeper state of its electron was found by a search that began in PBEsol, and a hydrogen-like model with a calculated band mass of 0.21 free-electron masses binds it by roughly 0.23 eV. The level (+2/+1) is shallow: no deeper state of its electron was found by a search that began in PBEsol, and a hydrogen-like model with a calculated band mass of 0.21 free-electron masses binds it by roughly 0.1 eV. The level (+1/0) is shallow: no supercell had that charge, and a hydrogen-like model with a calculated band mass of 0.21 free-electron masses binds it by roughly 0.026 eV.", "At a charge of +3, it has 4 O at 1.74 to 1.79 Å.", "From its element at 0 K, whatever else that would form, it costs 3.66 eV less.", "These further numbers aren't settled. States at a charge of +2 and +1 aren't counted, since some of the charge is in a band. If they are counted, then by r²SCAN's own states, at +3, +2 and +1, (+2/+1) lies 0.25 eV inside the conduction band, and (+3/+2) lies 0.94 eV inside the conduction band. A carrier in a wide orbital is counted from its band edge there, and moves with it from r²SCAN to HSE06. The energy of so spread an electron depends on the cell. At its one k-point, the perfect crystal's lowest empty level lies 0.92 eV above the conduction-band bottom.", "O₂ is taken as no richer than at 1000 K and 1 bar, and all else is at 0 K. With the Fermi level less than 1.65 eV above the valence-band top its energy is below zero, so it would form until it had pushed the Fermi level back.", "The size correction reaches 1.9 eV in the first supercell, so the energy at a charge of +3 is less sure. HSE06 often makes so wide a gap too narrow, by a few tenths of an eV or, in the widest, by over 2 eV, so levels may lie further from one edge or both than is given, and one just inside the true gap may be missed. The edges' error also passes into the formation energies of charged states, and of those with a shallow or localised carrier.", "The chemical potentials rest on energies at 0 K in r²SCAN, by our DFT code, of the elements, the host and any competing phases, each relaxed within its symmetry and searched for lower magnetic states in small cells. Those phases were picked from lists of known and predicted crystals by earlier calculations and learned potentials' estimates, so one may have been missed. Unmeasured cells that seem to be only the host with a little of the guest weren't counted.", "The potentials depend on a compound of which our lists have no measured structure. If it isn't really so stable, the defect would usually cost less."], "on HSE06": ["Our DFT code then relaxed the perfect cell and two of the defect's structures in HSE06, on the same lattice. The perfect cell's atoms hardly moved. The valence-band top and the gap of 2.61 eV are HSE06's by our DFT code for the crystal's own cell, whose atoms were relaxed likewise, but on a k-mesh and with its symmetry kept. That hardly changed the gap.", "At each structure's end our DFT code searched for a lower electronic state, with the net spin free. The atoms were held in that search, so it can miss a state that is lower only once they have moved. For the states that count it found none more than 0.03 eV lower.", "With r²SCAN, VASP also relaxed the states that are stable or nearly so in a larger supercell, of 160 atoms whose images lie 14.4 Å apart, and corrected them likewise. That changed their energies by −0.02 eV at +3. HSE06 wasn't run in that cell, and its energies at those charges are given the same changes. Any other charge takes the change of the nearest one that was repeated.", "As the Fermi level rises through the gap, the defect's charge goes from +3 to +2, then +1, then 0. (+3/+2) is shallow: no deeper state of its electron was found, and a hydrogen-like model with a calculated band mass of 0.21 free-electron masses binds it by roughly 0.23 eV. (+2/+1) is shallow: no deeper state of its electron was found, and a hydrogen-like model with a calculated band mass of 0.21 free-electron masses binds it by roughly 0.1 eV. (+1/0) is shallow: no supercell had that charge, and a hydrogen-like model with a calculated band mass of 0.21 free-electron masses binds it by roughly 0.026 eV. No negative state was found to be stable in the gap.", "Counting from the valence-band top, the study from r²SCAN's energies, in the same gap, has (+3/+2) shallow, about 0.23 eV from the conduction-band bottom by a hydrogen-like model; (+2/+1) shallow, about 0.1 eV from the conduction-band bottom by a hydrogen-like model; (+1/0) shallow, about 0.026 eV from the conduction-band bottom by a hydrogen-like model.", "At a charge of +3, it has 4 O at 1.73 to 1.77 Å.", "In HSE06 some of the charge is in a band at a charge of +2, so that state is left out.", "The defect's own relaxation in HSE06 gained 0.05 eV at +3.", "These further numbers aren't settled. A state at a charge of +2 isn't counted, since some of the charge is in a band. If it is counted, then by HSE06's own states, at +3 and +2, (+3/+2) lies 0.01 eV inside the conduction band. The energy of so spread an electron depends on the cell. At its one k-point, the perfect crystal's lowest empty level lies 0.93 eV above the conduction-band bottom, and the electron gains up to 0.12 eV by exchange with itself.", "A shallow level's depth isn't the hybrid's own, since the model takes the mass and permittivity that the study in r²SCAN used. HSE06 often makes so wide a gap too narrow, by a few tenths of an eV or, in the widest, by over 2 eV, so levels may lie further from one edge or both than is given, and one just inside the true gap may be missed."], "on DD-RSH-CAM": ["Our DFT code then relaxed the perfect cell and two of the defect's structures in DD-RSH-CAM, on the same lattice. The perfect cell's atoms moved by up to 0.01 Å, which gained 0.03 eV, and the defect's structures were given the same moves beforehand. The valence-band top and the gap of 3.68 eV are DD-RSH-CAM's by our DFT code for the crystal's own cell, whose atoms were relaxed likewise, but on a k-mesh and with its symmetry kept. That hardly changed the gap. DD-RSH-CAM's share of exact exchange falls from 100% at short range to 23% at long range, which is the inverse of the crystal's electronic permittivity, and is half way between at 0.3 Å.", "At each structure's end our DFT code searched for a lower electronic state, with the net spin free. The atoms were held in that search, so it can miss a state that is lower only once they have moved. For the states that count it found none more than 0.03 eV lower.", "With r²SCAN, VASP also relaxed the states that are stable or nearly so in a larger supercell, of 160 atoms whose images lie 14.4 Å apart, and corrected them likewise. That changed their energies by −0.02 eV at +3. DD-RSH-CAM wasn't run in that cell, and its energies at those charges are given the same changes. Any other charge takes the change of the nearest one that was repeated.", "As the Fermi level rises through the gap, the defect's charge goes from +3 to +2, then +1, then 0. (+3/+2) is shallow: no deeper state of its electron was found, and a hydrogen-like model with a calculated band mass of 0.21 free-electron masses binds it by roughly 0.23 eV. (+2/+1) is shallow: no deeper state of its electron was found, and a hydrogen-like model with a calculated band mass of 0.21 free-electron masses binds it by roughly 0.1 eV. (+1/0) is shallow: no supercell had that charge, and a hydrogen-like model with a calculated band mass of 0.21 free-electron masses binds it by roughly 0.026 eV. No negative state was found to be stable in the gap.", "Counting from the valence-band top, the study from r²SCAN's energies, in HSE06's gap of 2.6 eV, has (+3/+2) shallow, about 0.23 eV from the conduction-band bottom by a hydrogen-like model; (+2/+1) shallow, about 0.1 eV from the conduction-band bottom by a hydrogen-like model; (+1/0) shallow, about 0.026 eV from the conduction-band bottom by a hydrogen-like model.", "At a charge of +3, it has 4 O at 1.71 to 1.75 Å.", "In DD-RSH-CAM some of the charge is in a band at a charge of +2, so that state is left out.", "The defect's own relaxation in DD-RSH-CAM gained 0.14 eV at +3.", "These further numbers aren't settled. A state at a charge of +2 isn't counted, since some of the charge is in a band. If it is counted, then by DD-RSH-CAM's own states, at +3 and +2, (+3/+2) lies 0.25 eV below the conduction-band bottom. The energy of so spread an electron depends on the cell. At its one k-point, the perfect crystal's lowest empty level lies 0.96 eV above the conduction-band bottom, and the electron gains up to 0.41 eV by exchange with itself.", "A shallow level's depth isn't the hybrid's own, since the model takes the mass and permittivity that the study in r²SCAN used. In our tests on oxides of Zn, Cd or main-group metals, DD-RSH-CAM's gap was usually wider than the measured one, in nine of them by 0.7 eV on average. So this gap may be too wide, and levels may lie nearer one edge or both than is given."]}, "run_times": ["HSE06 single point, with a search for lower states, in our DFT code (80 atoms): 14 s on one H100.", "HSE06 relaxation, with a search for lower states, in our DFT code, 3 runs (80 to 81 atoms): 13 to 25 s each on one H200.", "HSE06 band edges of the host in our DFT code (40 atoms): 54 s on 16 vCPUs (AMD EPYC).", "HSE06 relaxation of the host's own cell in our DFT code (40 atoms): 105 s on 8 vCPUs (AMD EPYC).", "HSE06 band edges of the host in our DFT code (40 atoms): 225 s on 8 vCPUs (Intel Xeon).", "DD-RSH-CAM single point, with a search for lower states, in our DFT code (80 atoms): 454 s on 8 vCPUs (AMD EPYC).", "DD-RSH-CAM relaxation, with a search for lower states, in our DFT code (80 atoms): 398 s on 8 vCPUs (AMD EPYC).", "DD-RSH-CAM band edges of the host in our DFT code (40 atoms): 102 s on 16 vCPUs (AMD EPYC).", "DD-RSH-CAM relaxation of the host's own cell in our DFT code (40 atoms): 226 s on 8 vCPUs (Intel Xeon).", "DD-RSH-CAM band edges of the host in our DFT code (40 atoms): 318 s on 8 vCPUs (AMD EPYC).", "DD-RSH-CAM relaxation, with a search for lower states, in our DFT code (81 atoms): 25 s on one H100.", "DD-RSH-CAM relaxation, with a search for lower states, in our DFT code (81 atoms): 32 s on one H200.", "HSE06 single point of a reference in our DFT code (1 atoms): 11 s on 8 vCPUs (AMD EPYC).", "r²SCAN single point, with a search for lower states, in our DFT code, 2 runs (80 to 81 atoms): 42 to 54 s each on 8 vCPUs (AMD EPYC).", "r²SCAN single point of a reference in our DFT code (1 atoms): 3 s on 8 vCPUs (AMD EPYC)."]}